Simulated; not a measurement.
{"formula": "Y4MgPd5", "space_group": "P4/mmm", "property": "optical response and colour of a metal", "method": {"name": "r²SCAN", "program": "dft", "known_error": "In our tests on 21 metals, its reflectance near 633 nm missed the measured one by 4 percentage points in the median, but by 19 to 28 in copper, TiN and AuAl₂, and in an earlier test by 38 in VN."}, "notes": ["The spectrum is that of independent particles, without local fields or spin–orbit coupling. The free electrons' damping isn't calculated, but taken as 0.1 eV. The transitions between bands are smeared by 0.1 eV, and their lifetimes, which would smooth peaks and dips, are left out.", "A reflectance is a flat surface's at normal incidence, and the colour is that of its mirror reflection in daylight. They and ε are means over polarisations. The film is free-standing and has that mean ε, and the sunlight is AM1.5G. The sphere is far smaller than the wavelength, and a value for a range is a mean over photon energy.", "The lowest plasmon is taken as the first energy at which ε₁ rises through zero with an ε₂ under 2, or under 5 if that zero is sharp. The strongest peak of energy loss can lie far higher. Over 8 eV ε₁ often grazes zero, so the plasmon can be many eV wide, and another zero could have counted. Its energy hasn't been tested against measurement."], "values": {"unscreened_plasma_energy_of_free_electrons_eV": 5.32, "least_unscreened_plasma_energy_over_polarisations_eV": 4.59, "polarisation_of_plasmon_and_onset": "across c", "lowest_plasmon_eV": 10.42, "interband_onset_eV": null, "reflectance_percent": {"450 nm": 40, "550 nm": 50, "633 nm": 59, "650 nm": 62}, "permittivity_at_633_nm": {"ε1": -5.9, "ε2": 8.3}, "interband_ε2": {"0.5 eV": 67, "0.75 eV": 22, "1 eV": 19, "1.25 eV": 18, "1.5 eV": 14, "2 eV": 7.8, "3 eV": 6.3, "5 eV": 8.4}, "plasmonic_quality_−ε1/ε2_at_633_nm": 0.71, "colour_CIELAB": {"L*": 76, "a*": 3, "b*": 11, "C*": 12}, "sunlight_absorbed_by_an_opaque_piece_percent": 37, "daylight_through_a_10_nm_film_percent": 45, "width_of_hyperbolic_range_eV": 0.0, "absorption_of_a_small_sphere_in_water_um2_per_um3": {"400 to 700 nm": 32, "700 to 1350 nm": 6.2}, "mean_interband_ε2_from_800_to_2500_nm": 23}, "structure": {"cell": {"a": 3.46, "c": 16.994}, "sites": [["Y", "2g", 0, 0, 0.1883], ["Y", "2g", 0, 0, 0.3956], ["Mg", "1a", 0, 0, 0], ["Pd", "1d", 0.5, 0.5, 0.5], ["Pd", "2h", 0.5, 0.5, 0.0857], ["Pd", "2h", 0.5, 0.5, 0.2911]], "relaxed_in": "r²SCAN", "starting_structure": "a calculated one from the Alexandria database"}, "ground_state": {"method": "r²SCAN", "program": "dft", "energy_above_hull_meV_per_atom": 36, "magnetic_order": "none"}, "notes_on_the_results": {"notes": ["The free electrons' plasma energy is 5.32 eV (5.6 across c and 4.6 along c). The plasmon is given for light polarised across c, where the crystal conducts best. That polarisation's ε₁ first rises through zero at 3.13 eV, but with an ε₂ of 6.4 that is too damped to count as a plasmon. The lowest zero that is sharp, or has little loss, is the plasmon at 10.42 eV.", "Up to 8 eV, the mean ε₂ of the transitions between bands has a local peak of 8.7 at 5.6 eV. For light polarised across c, the ε₂ of the transitions between bands is already over 1 at 0.3 eV, the lowest energy that is looked at, so no onset is given. A clear window, in which it stays under 1 just above the plasmon, is looked for only where the plasmon lies under 5 eV.", "At 633 nm, by axis, ε is −4.6 + 9.3i across c and −8.5 + 6.3i along c. Depending on the polarisation, it reflects 54% across c and 70% along c, a contrast of 16 points.", "Between 0.5 and 5 eV, a small sphere of it in water absorbs with its most prominent peak at 3.12 eV, where its cross-section for each volume is 42 μm² per μm³ and ε is −0.13 + 4.9i. The sphere's plasmon needs ε₁ near −3.5 and a small ε₂.", "From 5.48 eV to 5.70 eV, ε₁ is negative for one polarisation and positive for another, and that is the widest of several such stretches. But to count as hyperbolic it has to be larger in size than ε₂ in both, and no such range is 0.05 eV wide. Within that stretch it comes nearest at 5.62 eV, where ε is −0.59 + 8.4i across c and 0.74 + 9.3i along c."]}, "run_times": {"this_property": ["r²SCAN single point with independent-particle optics (10 atoms, 324 k-points, 162-point k-mesh for the optics, 179 bands, k·p interpolation between the k-points): 97 s on 4 vCPUs (AMD EPYC)."]}}